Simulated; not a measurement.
{"formula": "Ca4BiPO", "space_group": "I4mm", "property": "Pockels effect", "method": {"name": "r²SCAN perturbation theory for χ⁽²⁾, the Raman tensors, the Born charges and the vibrations at Γ, in a clamped cell at 0 K and at low optical frequency", "program": "The DFT code, with our own scripts for combining those by Veithen, Gonze and Ghosez's formula", "known_error": "In our tests on three crystals whose gaps in r²SCAN are under 1.5 eV, CdSe's r was 0.9 times the measured one, GaAs's 1.4 times, and CuCl's had the wrong sign."}, "notes": ["r is in Voigt's notation, with x, y and z along a, b and c. Symmetry gives the entries that aren't listed, and all change sign in the inverted crystal.", "Each largest value is over all polarisations of the light and directions of the field. The field's sense, which isn't given, is the one that makes r positive, and its parts' signs follow that.", "A field E changes the refractive index n by −n³rE/2.", "If spin–orbit coupling, which this response leaves out, makes the real gap narrower than r²SCAN's is without it, the electrons' response is probably larger.", "Where a cation has a lone pair, as Pb, Bi and Sn can, r²SCAN can greatly overstate the polar distortion, as it did in PbTiO₃ and Sn₂P₂S₆.", "The tests that give the known error had no compound of Bi.", "The remaining notes are on the crystal's structure and ground state.", "Without spin–orbit coupling, the gap in r²SCAN of a compound of Pb, Bi or Po can be far wider than the real one, as it is in PbTe and Bi₂Te₃.", "With spin–orbit coupling a gap in r²SCAN is usually too narrow, so it needn't be nearer the real one than the gap without."], "structure": {"cell": {"a": 4.585, "c": 16.238}, "sites": [["Ca", "2a", 0, 0, 0], ["Ca", "2a", 0, 0, 0.3528], ["Ca", "4b", 0, 0.5, 0.1549], ["Bi", "2a", 0, 0, 0.8031], ["P", "2a", 0, 0, 0.5308], ["O", "2a", 0, 0, 0.1409]], "relaxed_in": "r²SCAN", "starting_structure": "a calculated one from the Open Quantum Materials Database"}, "values": {"largest_r_pm_per_V": 1.64, "largest_n3r_pm_per_V": 34.8, "largest_n3r_over_the_permittivity_along_the_field_pm_per_V": 2.43, "of_the_largest_r": {"light_polarised": "at θ = 90° from z, at any φ", "field": "along c", "electrons_part_pm_per_V": 0.19, "ions_part_pm_per_V": 1.45, "clamped_permittivity_along_the_field": 14.3, "vibrations_that_give_most": [{"frequency_cm-1": 241, "part_pm_per_V": 0.83, "kinetic_energy": "71% on P and 28% on Ca"}, {"frequency_cm-1": 125, "part_pm_per_V": 0.52, "kinetic_energy": "48% on Ca and 46% on Bi"}, {"frequency_cm-1": 350, "part_pm_per_V": 0.32, "kinetic_energy": "80% on O and 20% on Ca"}]}, "r_pm_per_V": {"r13": 1.64, "r33": -0.53, "r51": 0.18}, "electrons_parts_pm_per_V": {"r13": 0.19, "r33": -0.61, "r51": 0.21}, "ions_parts_pm_per_V": {"r13": 1.45, "r33": 0.08, "r51": -0.03}, "refractive_indices_for_light_polarised": {"across c": 2.767, "along c": 2.666}}, "ground_state": {"method": "r²SCAN", "program": "dft", "energy_above_hull_meV_per_atom": 7, "magnetic_order": "none"}, "notes_on_the_results": {"notes": ["The electrons' response keeps r²SCAN's own gap, which is about 1.5 eV on its k-mesh, though a mesh can miss the band edges. The cell is clamped, as above its acoustic resonances, so the part that a piezoelectric strain adds is left out.", "The product n³r is largest for about the same light and field as r.", "The ratio of n³r to the clamped permittivity along the field is largest for about the same light and field as r."]}, "run_times": {"this_property": ["r²SCAN DFPT Raman tensors and χ⁽²⁾ with their ground state (7 atoms, 5×5×5 k-mesh, 11×11×11 k-mesh for the density and further k-points of its own for the field's response): 2.5 min on 16 vCPUs (AMD EPYC).", "r²SCAN DFPT Γ-point phonons, permittivity and Born charges with their ground state (7 atoms, 100 k-points, 600-point k-mesh for the density and further k-points of its own for the field's response): 68 s on 16 vCPUs (Intel Xeon).", "Together these used 58 vCPU-minutes."]}}